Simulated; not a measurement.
{"formula": "SrFe3O(PO4)3", "space_group": "P2_1/m", "property": "electronic permittivity and Born charges", "method": {"name": "HSE06 perturbation theory, with the ions held, on the structure from r²SCAN+U (U = 2.5 eV on Fe), in its magnetic order", "program": "dft", "known_error": "In our tests of HSE06 on 15 magnetic insulators, beside four in which it gave no value or didn't finish, the electronic permittivity was typically 6% from the measured one, and no crystal's mean error was much over 10%, except in two compounds of Eu, whose values were 20 and 51% too high."}, "notes": ["The indices and the reflectance, at normal incidence, hold well below the gap and above the vibrations, and the polarisability is by Clausius and Mossotti's relation. A single permittivity is a mean over directions, and the single index and the reflectance follow from the mean electronic permittivity. The principal indices are listed lowest first, and the birefringence is their spread.", "Tensors have x along a and y in the plane of a and b, and a Born tensor is that of the atom at its site's listed position, with a row for each direction of the field. An element's sites are numbered in the structure's order.", "The structure's stability wasn't tested in HSE06.", "The remaining notes are on the crystal's structure and ground state.", "In our tests on oxides, the gap in r²SCAN with a U missed measured ones by 0.5 eV on average, and was about as often too wide as too narrow.", "r²SCAN+U can choose the wrong magnetic order, or give one to a crystal that really has none."], "caution": "The crystal's structure or ground state is in some doubt; see the notes after the results.", "structure": {"cell": {"a": 7.594, "b": 6.377, "c": 10.347, "beta": 99.67}, "sites": [["Sr", "2e", 0.3326, 0.25, 0.7983], ["Fe", "2a", 0, 0, 0], ["Fe", "2e", 0.3474, 0.25, 0.1974], ["Fe", "2e", 0.7883, 0.25, 0.44], ["P", "2e", 0.2156, 0.25, 0.4807], ["P", "2e", 0.6857, 0.25, 0.1148], ["P", "2e", 0.7453, 0.25, 0.7626], ["O", "2e", 0.0236, 0.25, 0.4042], ["O", "2e", 0.1228, 0.25, 0.0904], ["O", "2e", 0.3475, 0.25, 0.3861], ["O", "2e", 0.494, 0.25, 0.0395], ["O", "2e", 0.6497, 0.25, 0.2584], ["O", "2e", 0.7973, 0.25, 0.6271], ["O", "2e", 0.9215, 0.25, 0.8662], ["O", "4f", 0.2097, 0.5527, 0.9097], ["O", "4f", 0.2467, 0.0594, 0.5745], ["O", "4f", 0.3686, 0.5613, 0.2119]], "relaxed_in": "r²SCAN+U (U = 2.5 eV on Fe)", "starting_structure": "a measured one from the Crystallography Open Database"}, "values": {"electronic_permittivity": 3.35, "refractive_index": 1.83, "principal_refractive_indices": [1.809, 1.827, 1.856], "birefringence": 0.048, "reflectance_below_the_gap": 0.086, "electronic_polarisability_Å3_per_formula_unit": 25.9, "electronic_permittivity_tensor": [[3.31, 0, 0.03], [0, 3.45, 0], [0.03, 0, 3.3]], "born_charges_e": [{"site": "Sr", "mean": 2.62, "tensor": [[2.53, 0, 0.04], [0, 2.56, 0], [0.02, 0, 2.75]]}, {"site": "Fe1", "mean": 3.88, "tensor": [[3.74, 0.22, -0.14], [0.06, 4.86, 0.77], [-0.2, 0.33, 3.04]]}, {"site": "Fe2", "mean": 3.8, "tensor": [[3.86, 0, -0.2], [0, 3.85, 0], [0.58, 0, 3.7]]}, {"site": "Fe3", "mean": 3.72, "tensor": [[2.91, 0, 0], [0, 4.1, 0], [0.11, 0, 4.15]]}, {"site": "P1", "mean": 4.03, "tensor": [[4.04, 0, 0.41], [0, 4.25, 0], [-1.09, 0, 3.79]]}, {"site": "P2", "mean": 3.8, "tensor": [[4.4, 0, -0.13], [0, 3.59, 0], [-0.85, 0, 3.4]]}, {"site": "P3", "mean": 4.02, "tensor": [[3.41, 0, -0.2], [0, 3.9, 0], [-0.21, 0, 4.74]]}, {"site": "O1", "mean": -1.77, "tensor": [[-3.09, 0, -0.47], [0, -1.07, 0], [0.06, 0, -1.14]]}, {"site": "O2", "mean": -2.36, "tensor": [[-2.17, 0, -0.98], [0, -2.97, 0], [-1.09, 0, -1.93]]}, {"site": "O3", "mean": -1.92, "tensor": [[-1.85, 0, 0.77], [0, -1.15, 0], [1.13, 0, -2.77]]}, {"site": "O4", "mean": -1.87, "tensor": [[-2.69, 0, -0.06], [0, -1.06, 0], [-0.04, 0, -1.85]]}, {"site": "O5", "mean": -2.09, "tensor": [[-2.02, 0, -0.17], [0, -1.19, 0], [-0.13, 0, -3.05]]}, {"site": "O6", "mean": -2.0, "tensor": [[-1.15, 0, 0.74], [0, -1.13, 0], [0.88, 0, -3.72]]}, {"site": "O7", "mean": -1.97, "tensor": [[-1.69, 0, -0.7], [0, -1.87, 0], [-0.85, 0, -2.36]]}, {"site": "O8", "mean": -1.94, "tensor": [[-2.36, -0.67, 0.65], [-0.64, -2.14, 0.19], [0.73, 0.26, -1.31]]}, {"site": "O9", "mean": -2.02, "tensor": [[-1.05, 0, -0.24], [-0.08, -3.19, 0.53], [0.03, 0.46, -1.82]]}, {"site": "O10", "mean": -1.99, "tensor": [[-1.71, 0.3, 0.14], [0.49, -3.02, -0.29], [0.09, -0.24, -1.24]]}]}, "ground_state": {"method": "r²SCAN+U", "program": "dft", "energy_above_hull_meV_per_atom": 0, "magnetic_order": "ferrimagnetic", "kind_of_order_is_decided_in_this_method": false}, "notes_on_the_results": {"notes": ["The remaining notes are on the crystal's structure and ground state.", "The magnetic order is undecided, since the lowest states are too close to rank with confidence."]}, "run_times": {"this_property": ["HSE06 single point (40 atoms, 12 k-points, spin-polarised): 64 s on 16 vCPUs (AMD EPYC).", "HSE06 DFPT permittivity and Born charges with their ground state (40 atoms, 12 k-points, spin-polarised): 35 min on 32 vCPUs (AMD EPYC).", "Together these used 19 vCPU-hours."]}}